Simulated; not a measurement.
{"formula": "OsAsTe", "space_group": "P2_1/c", "property": "relaxed structure and formation energy", "method": {"name": "r²SCAN", "program": "our DFT code", "known_error": "On compounds other than oxides and halides in our tests, it missed measured formation enthalpies by 0.06 eV per atom and volumes by 1.6% on average. Its competing phases and elements may have used any of our builds. Put on one zero, their energies agreed within 0.13 meV per atom in nine of ten, but about one magnetic run in fifty ended in another state."}, "notes": ["A learned potential took the relaxation's first steps, and DFT finished it. No distortion of lower symmetry was looked for, except any that an order of spins or orbitals brings, so the crystal may be unstable against one.", "The values with spin–orbit coupling rest on a further run, with no atom moved. All the others leave it out. In our tests on six compounds, our DFT code and VASP differed by 0.01 eV per atom on average in the coupling's effect on the formation energy.", "The hull is built from a list of measured and predicted phases of these elements, in the same method. Most of those were relaxed by a learned potential and then loosely by DFT, which in a few left the potential's cell as it was.", "In our tests the cohesive energies of 22 transition metals missed by 0.4 eV per atom on average, and a compound carries its elements' errors in proportion.", "The gap in r²SCAN is typically 20 to 30% too narrow, by our tests."], "structure": {"cell": {"a": 6.402, "b": 6.333, "c": 6.458, "beta": 112.91}, "sites": [["Os", "4e", 0.2154, 0.0088, 0.2042], ["As", "4e", 0.1463, 0.1441, 0.8295], ["Te", "4e", 0.3448, 0.6242, 0.131]], "relaxed_in": "r²SCAN", "before_relaxation": {"source": "a calculated one from the Open Quantum Materials Database", "space_group": "P2_1/c", "cell": {"a": 6.431, "b": 6.362, "c": 6.495, "beta": 113.04}, "sites": [["Os", "4e", 0.2159, 0.0084, 0.2038], ["As", "4e", 0.1466, 0.1452, 0.8294], ["Te", "4e", 0.345, 0.6247, 0.1301]]}}, "values": {"formation_energy_eV_per_atom": -0.274, "energy_above_hull_meV_per_atom": 0, "cohesive_energy_eV_per_atom": 4.69, "band_gap_eV": 1.43, "gap_is_direct": false, "least_direct_gap_eV": 1.63, "density_g_per_cm3": 10.82, "volume_Å3_per_atom": 20.1, "magnetic_order": "none", "formation_energy_with_spin_orbit_eV_per_atom": -0.254, "band_gap_with_spin_orbit_eV": 1.33, "least_direct_gap_with_spin_orbit_eV": 1.54, "dimensions_of_bonding": 3, "is_polar": false, "nearest_neighbours_Å": {"Os–As": 2.44, "Os–Te": 2.67}, "neighbours": {"Os": "3 As at 2.44 Å, 3 Te (1 at 2.67 and 2 at 2.69 Å) and 1 Os at 2.99 Å [OsAs₃Te₃ octahedron, angles 80 to 105°]", "As": "3 Os at 2.44 Å and 1 Te at 2.72 Å", "Te": "3 Os (1 at 2.67 and 2 at 2.69 Å) and 1 As at 2.72 Å"}, "lowest_mixture_of_other_formulas": [{"formula": "OsAs2", "space_group": "Pnnm", "share_of_atoms": 0.5, "formation_energy_eV_per_atom": -0.282, "structure_is_from": "the Materials Project"}, {"formula": "OsTe2", "space_group": "Pnnm", "share_of_atoms": 0.5, "formation_energy_eV_per_atom": -0.146, "structure_is_by_analogy": true}], "energy_above_that_mixture_meV_per_atom": -60}, "measured": ["Measured: density 10.99 g/cm³ (arsenopyrite type, 298 K, X-ray density)."], "notes_on_the_results": {"notes": ["Through its 3 As, Os shares an edge with 1 Os, and corners with 4 Os (Os–As–Os 128 to 131°). That count leaves out Te.", "The formation energy is relative to hcp Os, black As (not its usual form) and trigonal Te.", "The OsTe₂ in the mixture lies 15 meV per atom below a measured form, which is in space group Pa-3 (COD 8104490).", "Another structure of this formula, one from the Materials Project in space group P2_1/c too but with its atoms arranged differently, lies 143 meV per atom above the crystal.", "The relaxed crystal is itself among the listed phases, one from Alexandria.", "No moments survive from a start with parallel spins.", "The band gap is indirect, from the zone-boundary point k = (0.5, 0, 0) to the zone-boundary point k = (0.5, 0.5, −0.5). The least direct gap lies at a point near k = (0.26, 0.32, 0.1). Here k is in the reciprocal axes of the conventional cell."]}, "run_times": {"relaxation_and_ground_state": ["The learned potential PET-MAD, first guess at the structure, which DFT may not use (12 atoms): 7 s on 4 vCPUs (AMD EPYC).", "Our DFT code, r²SCAN single point, 3 runs (12 atoms): from 9 s (24 k-points) to 31 s (180 k-points) on 4 vCPUs (Intel Xeon), summing to 62 s.", "Our DFT code, r²SCAN relaxation (12 atoms, 40 k-points, 6 steps): 18 s on 4 vCPUs (Intel Xeon).", "Our DFT code, r²SCAN single point with band energies, 2 runs (12 atoms, 40 k-points): 6 s (bands at 87 k-points) and 9 s (bands at 111 k-points) on 16 vCPUs (AMD EPYC).", "Our DFT code, r²SCAN single point with band energies, 2 runs (12 atoms, 40 k-points): 18 s (bands at 21 k-points) and 27 s (bands at 55 k-points) on 4 vCPUs (Intel Xeon).", "Our DFT code, r²SCAN+SOC single point with band energies (12 atoms, 24 k-points, bands at 13 k-points): 8 s on 16 vCPUs (AMD EPYC).", "Together these used 15 vCPU-minutes."]}}